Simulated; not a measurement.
{"formula": "GeNb2Te4", "space_group": "P2_1/c", "property": "refractive index and optical absorption", "method": {"name": "r²SCAN+rVV10 by independent particles, moved to HSE06's gap, without excitons, local fields, phonons or spin–orbit coupling", "program": "dft", "known_error": "In our tests on 54 crystals with direct gaps over 1.2 eV, it missed the refractive index measured below the gap by 3% on average, while Abbe numbers were about a quarter too high, and absorption near the edge was often only half the measured."}, "notes": ["Local fields would lower the index and the absorption most for light polarised perpendicular to its layers. In our tests on four layered semiconductors, that index less the one within the layers was 0.2 to 0.6 too high, so a large birefringence may be half the real one, and a small one many times too small or of the wrong sign. If p, d or f levels of Te form a band edge, spin–orbit coupling mixes them, which can brighten a weak or forbidden transition, though not one that parity forbids, and can shrink the spread between polarisations."], "caution": "The crystal's structure or ground state is in some doubt; see the notes after the results.", "structure": {"cell": {"a": 6.483, "b": 7.947, "c": 15.053, "beta": 107.4}, "sites": [["Ge", "4e", 0.25, 0.1253, 0.2495], ["Nb", "4e", 0.144, 0.715, 0.7499], ["Nb", "4e", 0.3558, 0.0344, 0.7503], ["Te", "4e", 0.0564, 0.011, 0.3813], ["Te", "4e", 0.1266, 0.5112, 0.3819], ["Te", "4e", 0.3733, 0.7387, 0.1185], ["Te", "4e", 0.4447, 0.241, 0.1182]], "relaxed_in": "r²SCAN+rVV10", "starting_structure": "a calculated one from the Materials Project"}, "values": {"refractive_index_at_long_wavelengths": 4.32, "electronic_permittivity": 18.7, "refractive_index_at_589_nm": 4.4, "refractive_index_at_589_nm_by_polarisation": {"nearly perpendicular to the ab plane": 3.96, "along b": 4.22, "at 5° from a": 5.03}, "birefringence_at_long_wavelengths": 1.178, "birefringence_at_589_nm": 1.07, "abbe_number": null, "onset_of_direct_absorption_at_1_per_μm_eV": 0.5, "onset_above_band_gap_eV": 0.26, "onset_of_direct_absorption_at_10_per_μm_eV": 0.73, "direct_absorption_at_589_nm_per_μm": 28, "efficiency_of_an_ideal_solar_cell_0.5_μm_thick_by_direct_absorption_percent": 2.5}, "ground_state": {"method": "r²SCAN+rVV10", "program": "dft", "energy_above_hull_meV_per_atom": 0, "magnetic_order": "none"}, "notes_on_the_results": {"notes": ["Every transition is moved up by 0.16 eV, which makes the least direct gap 0.48 eV, as in HSE06. The band gap in HSE06 is 0.24 eV, and without phonons nothing is absorbed between the two.", "The transition across r²SCAN+rVV10's least direct gap, at Γ, is weak: its Kane energy 2|p|²/m is 0.82 eV, as a mean over polarisations. The first transition at that point whose mean Kane energy is 1 eV or more lies 0.94 eV higher.", "Some polarisation reaches 1 per μm at 0.48 eV, and at 0.64 eV all of them do, a spread of 0.16 eV. The first polarisation lies along b and the last nearly perpendicular to the ab plane, 90° apart.", "Up to 7 eV, the mean ε₂, smoothed by 0.1 eV, has peaks of 9.2 at 0.8 eV and 16 at 3.7 eV.", "Light of 589 nm lies above the direct gap, so the index there is the real part of a complex one, which we haven't tested and which can change fast with the wavelength. The mean index doesn't rise from 656 nm to 486, where it is 4.58 and 3.94, so it has no Abbe number.", "Sunlight (AM1.5G) offers 69.0 mA/cm² above the band gap of 0.24 eV, of which a film 500 nm thick on a mirror, with no reflection at its front, absorbs 66.0 by direct transitions. With only the radiative loss of a perfect absorber with that gap, a film's efficiency would be 2.5%.", "The onsets share the error of HSE06's gap. In our tests on 27 semiconductors to which it gave under 1 eV, HSE06 missed the measured gap by 0.2 eV on average.", "The remaining notes are on the crystal's structure and ground state.", "The ground state's band edges weren't searched for again with spin–orbit coupling, so its gap with that may be too wide.", "In r²SCAN+rVV10, a gap as narrow as this crystal's is often half the real one, or less."]}, "run_times": {"this_property": ["HSE06 single point with band energies, 2 runs (28 atoms, 16 k-points): 45 s (bands at 3 k-points) and 1.8 min (bands at 5 k-points) on 32 vCPUs.", "HSE06 single point (28 atoms, 16 k-points): 6.7 min on 32 vCPUs (Intel Xeon).", "r²SCAN+rVV10 single point with independent-particle optics (28 atoms, 48 k-points, 24-point k-mesh for the optics, 381 bands, k·p interpolation between the k-points): 96 s on 16 vCPUs (AMD EPYC).", "r²SCAN+rVV10 single point with independent-particle optics (28 atoms, 48 k-points, 1 k-point for the optics, 76 empty bands): 61 s on 16 vCPUs (AMD EPYC).", "Together these used 5.6 vCPU-hours."]}}